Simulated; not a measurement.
{"formula": "Pr3GeO5(PO4)", "space_group": "P2_1/c", "property": "relaxed structure and formation energy", "method": {"name": "r²SCAN", "program": "our DFT code", "known_error": "On compounds of trivalent lanthanides with 4f in the core in our tests, it missed measured volumes by 1.5% and five formation enthalpies by 0.1 eV per atom on average. Its competing phases and elements may have used any of our builds. Put on one zero, their energies agreed within 0.13 meV per atom in nine of ten, but about one magnetic run in fifty ended in another state."}, "notes": ["A learned potential took the relaxation's first steps, and DFT finished it. No distortion of lower symmetry was looked for, except any that an order of spins or orbitals brings, so the crystal may be unstable against one.", "The hull is built from a list of measured and predicted phases of these elements, in the same method. Most of those were relaxed by a learned potential and then loosely by DFT, which in a few left the potential's cell as it was.", "A label such as Pr1 counts that element's sites, in the structure's order.", "Our list of phases has no other structure of this formula, so none was compared.", "Pr is calculated as trivalent, with its 4f electrons held in the core, so their moment and levels are left out. Its PAW file is pslibrary's, regenerated with an added f projector that was set by agreement with VASP.", "Holding 4f in the core leaves false steps in formation energy from one lanthanide to the next. In our tests against measurement, and relative to La₂O₃, the sesquioxides in plain r²SCAN are bound too weakly by 0.4 eV for each Pr, 0.25 for Nd and 0.1 for Sm, and too strongly by up to 0.1 for Tb to Er and 0.2 for Tm. Gd's and Lu's, with 4f in the valence, are 0.15 and 0.2 too weak on that scale. The steps are smaller in alloys. The energy above the hull mostly cancels these steps. A frozen 4f shell overstates the lanthanides' contraction. In our r²SCAN tests against measured cells, insulators' volumes were typically 2% too large with Pr or Nd and 1 to 2% too small with Dy to Tm, against 0.5% too large with Y, La or Lu. Pr's filled 4f level can really lie above the anions' bands, and narrow the gap greatly. Pr₂O₃'s measured optical gap is 3.9 eV (quoted by Boust et al., arXiv:2110.00400), while in our test HSE06 gave 5.3 with Pr's 4f shell frozen.", "The gap in r²SCAN is usually too narrow, unless a real 4f level lies inside it."], "values": {"formation_energy_eV_per_atom": -3.13, "energy_above_hull_meV_per_atom": 0, "band_gap_eV": 5.41, "gap_is_direct": false, "least_direct_gap_eV": 5.46, "density_g_per_cm3": 5.7, "volume_Å3_per_atom": 13.94, "magnetic_order_without_4f_moments": "none", "dimensions_of_bonding": 3, "is_polar": false, "nearest_neighbours_Å": {"P–O": 1.53, "Ge–O": 1.73, "Pr–O": 2.37}, "neighbours": {"Pr1 and Pr3": "8 O at 2.42 to 2.92 Å [more O from 3.37 Å]", "Pr2": "7 O at 2.37 to 2.59 Å", "Ge": "4 O at 1.73 to 1.79 Å [GeO₄ tetrahedron, angles 99 to 117°]", "P": "4 O (1 at 1.53, 2 at 1.54 and 1 at 1.56 Å)", "O1, O5 and O9": "1 P at 1.53 to 1.54 Å and 2 Pr at 2.42 to 2.63 Å", "O2 and O7": "1 Ge at 1.78 to 1.79 Å and 3 Pr at 2.37 to 2.64 Å", "O3 and O6": "1 Ge at 1.73 to 1.75 Å and 2 Pr at 2.43 to 2.56 Å", "O4": "1 P at 1.56 Å and 3 Pr (1 at 2.45, 1 at 2.59 and 1 at 2.92 Å)", "O8": "4 Pr (2 at 2.37, 1 at 2.42 and 1 at 2.44 Å)"}, "shortest_distances_of_other_pairs_Å": {"Pr–Ge": 3.27, "Pr–Pr": 3.64}, "lowest_mixture_of_other_formulas": [{"formula": "Pr2GeO5", "space_group": "P2_1/c", "share_of_atoms": 0.571, "formation_energy_eV_per_atom": -3.043, "structure_is_by_analogy": true}, {"formula": "PrPO4", "space_group": "P2_1/c", "share_of_atoms": 0.429, "formation_energy_eV_per_atom": -3.246, "structure_is_from": "the Materials Project"}], "energy_above_that_mixture_meV_per_atom": 0}, "measured": ["Measured at an unlisted temperature: a = 7.021 Å, b = 12.490 Å, c = 9.756 Å and β = 115.74° (Izvestiya Akademii Nauk SSSR, Neorganicheskie Materialy 27, 334, 1991; COD 1536592). The relaxed volume is 1.3% larger. In the measured cell, the relaxed fractional coordinates put every atom within 0.06 Å of its measured place.", "Measured: volume 13.76 Å³/atom (diffraction)."], "structure": {"cell": {"a": 7.088, "b": 12.533, "c": 9.818, "beta": 116.48}, "sites": [["Pr", "4e", 0.0358, 0.1335, 0.3691], ["Pr", "4e", 0.3625, 0.6105, 0.8749], ["Pr", "4e", 0.3864, 0.1293, 0.1433], ["Ge", "4e", 0.1937, 0.1036, 0.7345], ["P", "4e", 0.2245, 0.665, 0.525], ["O", "4e", -0.0001, 0.1613, 0.1058], ["O", "4e", 0.0623, 0.5748, 0.9145], ["O", "4e", 0.1668, 0.1749, 0.8762], ["O", "4e", 0.2491, 0.746, 0.6526], ["O", "4e", 0.2829, 0.5567, 0.6073], ["O", "4e", 0.291, 0.5264, 0.2785], ["O", "4e", 0.3124, 0.1733, 0.6351], ["O", "4e", 0.3698, 0.0788, 0.3756], ["O", "4e", 0.376, 0.7024, 0.4617]], "relaxed_in": "r²SCAN", "before_relaxation": {"source": "a measured one from the Crystallography Open Database", "space_group": "P2_1/c", "cell": {"a": 7.021, "b": 12.49, "c": 9.756, "beta": 115.74}, "sites": [["Pr", "4e", 0.0358, 0.1342, 0.3676], ["Pr", "4e", 0.3651, 0.6113, 0.8765], ["Pr", "4e", 0.3854, 0.128, 0.1454], ["Ge", "4e", 0.1937, 0.1039, 0.7344], ["P", "4e", 0.2227, 0.665, 0.5237], ["O", "4e", 0.005, 0.1613, 0.108], ["O", "4e", 0.056, 0.5751, 0.911], ["O", "4e", 0.172, 0.1736, 0.875], ["O", "4e", 0.249, 0.7475, 0.654], ["O", "4e", 0.282, 0.5561, 0.611], ["O", "4e", 0.292, 0.5241, 0.276], ["O", "4e", 0.308, 0.1707, 0.637], ["O", "4e", 0.367, 0.078, 0.378], ["O", "4e", 0.376, 0.7022, 0.456]]}}, "notes_on_the_results": {"notes": ["Through its 8 O, Pr1 shares edges with 6 Pr and 2 Ge, and corners with 2 Pr, 1 Ge and 2 P. Through its 7 O, Pr2 shares a face with 1 Pr, edges with 4 Pr and 1 P, and corners with 3 Pr, 2 Ge and 1 P. Through its 8 O, Pr3 shares a face with 1 Pr, edges with 4 Pr, and corners with 1 Pr, 3 Ge and 4 P. Through its 4 O, Ge shares edges with 2 Pr, and corners with 6 Pr. Through its 4 O, P shares an edge with 1 Pr, and corners with 7 Pr.", "The formation energy is relative to double hcp Pr, diamond Ge, black P (measured enthalpies usually start from red P or else from white P, which lies higher) and O₂ molecules.", "The relaxed crystal is itself among the listed phases, one from the Materials Project, and the Materials Project or the COD lists a sample in its space group.", "No moments survive from a start with parallel spins.", "The band gap is indirect, from a point near k = (0.51, 0.05, −0.37) to Γ. The least direct gap lies at Γ. Here k is in the reciprocal axes of the conventional cell."]}, "run_times": {"relaxation_and_ground_state": ["The learned potential PET-OMat, first guess at the structure, which DFT may not use (56 atoms): 15 s on 4 vCPUs (AMD EPYC).", "Our DFT code, r²SCAN single point, 2 runs (56 atoms): 18 s (12 k-points, spin-polarised) and 29 s (48 k-points) on 16 vCPUs (AMD EPYC).", "Our DFT code, r²SCAN relaxation (56 atoms, 12 k-points, 6 steps): 22 s on 16 vCPUs (AMD EPYC).", "Our DFT code, r²SCAN single point with band energies, 3 runs (56 atoms, 12 k-points): from 21 s (bands at 15 k-points) to 52 s (bands at 69 k-points) on 16 vCPUs (AMD EPYC), summing to 94 s.", "Together these used 44 vCPU-minutes."]}}